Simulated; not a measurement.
{"formula": "ThH2Br2", "space_group": "R-3m", "property": "orbital make-up of the electronic states", "method": {"name": "r²SCAN+rVV10, with Löwdin's projections of the states", "program": "our DFT code", "known_error": "In our tests on 61 crystals, our DFT code and VASP agreed within 0.05 eV on a centre and 1 point on a share nine times in ten, but another choice of orbitals often changes a share by 10 to 60% of itself, and typically moves a centre by 0.1 eV, or by 0.3 for an early metal's d and 0.7 for a metal's p."}, "notes": ["Our DFT code projects the states on free atoms' orbitals, made orthogonal by Löwdin's method, and our own script averages over energy, so counts and shares are approximate.", "A shell's centre is the mean energy of the middle 80% of its filled states, over all its element's atoms, and its marks are the means around their 10% and 90% points. Its count includes its share of the bonds, so a formally empty shell has one too.", "Energies are from the valence-band top, and states are counted down to −12 eV, or −17 for Th 6d and Br 4p. A shell may have gaps between its marks, so its centre is a mean and needn't be a level. Weight in a distant band can pull a mark far out, and the centre too.", "The shares of the highest filled and the lowest empty state are means over any states that are degenerate with them. Those within 0.3 eV can differ, since a flatter band nearby can outweigh that state.", "In reality the 5f states of Th are much changed by spin–orbit coupling and by correlation, which are left out, so their figures are only a rough guide.", "The rest of the states lies in shells that aren't named, such as most elements' outer s, or in no orbital, as between the atoms. Most metals' empty p shells aren't projected on, so their neighbours' counts and shares take in part of that weight.", "The d shell of Th is wide enough to take in part of the neighbours' states, so its weight in the filled states can be too high.", "The f shell of Th is empty in the free atom, so its count is mixed in from other states, and its weight in the filled states depends much on the projection.", "r²SCAN puts the empty f levels of Th too low, so their share of the lowest empty states can be too high.", "These states are calculated without spin–orbit coupling, which would split Br 4p, Th 5f and Th 6d.", "The remaining notes are on the crystal's structure and ground state.", "The gap in r²SCAN+rVV10 is typically 20 to 30% too narrow, by our tests.", "With spin–orbit coupling a gap in r²SCAN+rVV10 is usually too narrow, so it needn't be nearer the real one than the gap without."], "structure": {"cell": {"a": 3.852, "c": 24.467}, "sites": [["Th", "3a", 0, 0, 0], ["H", "6c", 0, 0, 0.3149], ["Br", "6c", 0, 0, 0.4234]], "relaxed_in": "r²SCAN+rVV10", "starting_structure": "a calculated one from the Alexandria database"}, "values": {"filled_shells": {"Th 6d": {"electrons_per_atom": 2.3, "centre_eV": null, "lower_mark_eV": null, "upper_mark_eV": -0.8}, "Th 5f": {"electrons_per_atom": 0.6, "centre_eV": -1.06, "lower_mark_eV": -2.8, "upper_mark_eV": -0.2}, "H 1s": {"electrons_per_atom": 1.0, "centre_eV": -2.38, "lower_mark_eV": -4.5, "upper_mark_eV": -0.2}, "Br 4p": {"electrons_per_atom": 5.3, "centre_eV": -1.57, "lower_mark_eV": -3.0, "upper_mark_eV": -0.5}}, "shares_within_0.3_eV_of_the_valence_band_top_percent": {"Br 4p": 52, "H 1s": 24, "Th 5f": 13, "Th 6d": 9, "the rest": 3}, "shares_within_0.3_eV_of_the_conduction_band_bottom_percent": {"Th 6d": 53, "Th 5f": 40, "Br 4p": 4, "the rest": 3}, "shares_of_the_highest_filled_state_percent": {"H 1s": 43, "Br 4p": 28, "Th 5f": 24, "the rest": 4}, "shares_of_the_lowest_empty_state_percent": {"Th 6d": 90, "Br 4p": 9, "the rest": 1}}, "ground_state": {"method": "r²SCAN+rVV10", "program": "our DFT code", "energy_above_hull_meV_per_atom": 0, "magnetic_order": "none"}, "notes_on_the_results": {"notes": ["Part of Th 6d lies far down, among the s bands, which pull its lower mark down to −9.2 eV, and can pull its centre too, which comes out at −2.74 eV, so neither is given as a value."]}, "run_times": {"this_property": ["Our DFT code, r²SCAN+rVV10 single point with density of states (5 atoms, 8×8×8 k-mesh, 17×17×17 k-mesh for the density of states): 10 s on 16 vCPUs (Intel Xeon)."]}}